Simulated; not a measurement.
{"formula": "PrBiO2Cl2", "space_group": "P4mm", "property": "effective masses", "method": {"name": "r²SCAN without spin–orbit coupling or phonons, as the bare bands' conductivity masses, averaged over each edge's carriers at 300 K", "program": "Our DFT code and BoltzTraP2 26.3.1", "known_error": "Without spin–orbit coupling, masses in compounds of Tl, Pb, Bi, Po or At can be far off, and in our tests on two lead chalcogenides were about four times the measured ones or more."}, "notes": ["A carrier's mass is the harmonic mean over directions.", "The distance to the next band is the least at one k-point, among the states within 0.1 eV of the edge.", "Spin–orbit coupling on its heavy atoms can change the masses markedly.", "Real 4f levels, which are left out, can lie within the gap, and then take the place of a band edge.", "The remaining notes are on the crystal's structure and ground state.", "Pr is calculated as trivalent, with its 4f electrons held in the core, so their moment and levels are left out. Its PAW file is pslibrary's, regenerated with an added f projector that was set by agreement with VASP.", "Pr's filled 4f level can really lie above the anions' bands, and narrow the gap greatly.", "The gap in r²SCAN is usually too narrow, unless a real 4f level lies inside it.", "With spin–orbit coupling a gap in r²SCAN is usually too narrow, so it needn't be nearer the real one than the gap without.", "The ground state's values with spin–orbit coupling are our DFT code's without it, plus the changes that VASP finds in r²SCAN, since our DFT code can't add it with our PAW files that hold 4f electrons in the core."], "caution": "The crystal's structure or ground state is in some doubt; see the notes after the results.", "values": {"electron_mass_mₑ": 0.35, "electron_masses_by_direction_mₑ": {"in the ab plane": 0.34, "along c": 0.37}, "electron_density_of_states_mass_mₑ": 0.34, "effective_density_of_conduction_states_at_300_K_per_cm3": 5e+18, "conduction_bottom_at": "Z", "distance_to_the_next_conduction_band_eV": 2.2, "hole_mass_mₑ": 1.8, "hole_masses_by_direction_mₑ": {"in the ab plane": 1.2, "along c": 27}, "hole_density_of_states_mass_mₑ": 6.0, "effective_density_of_valence_states_at_300_K_per_cm3": 3.7e+20, "valence_top_at": "R", "distance_to_the_next_valence_band_eV": 0.52}, "structure": {"cell": {"a": 3.993, "c": 7.114}, "sites": [["Pr", "1a", 0, 0, 0], ["Bi", "1b", 0.5, 0.5, 0.3473], ["O", "2c", 0.5, 0, 0.1877], ["Cl", "1a", 0, 0, 0.5673], ["Cl", "1b", 0.5, 0.5, 0.8396]], "relaxed_in": "r²SCAN", "starting_structure": "a calculated one, made by putting other elements into a structure from the Materials Project or the Crystallography Open Database and relaxing it with the learned potential PET-OMat"}, "ground_state": {"method": "r²SCAN", "program": "our DFT code", "energy_above_hull_meV_per_atom": 0, "magnetic_order_without_4f_moments": "none"}, "notes_on_the_results": {"notes": ["The remaining notes are on the crystal's structure and ground state.", "The ground state's band edges weren't searched for again with spin–orbit coupling, so its gap with that may be too wide."]}, "run_times": {"this_property": ["Our DFT code, r²SCAN single point with band energies, 6 runs (6 atoms, 72 k-points): from 12 s (bands at 40 k-points) to 63 s (bands at 320 k-points) on 4 vCPUs (Intel Xeon), summing to 3.0 min.", "BoltzTraP2, band interpolation and Boltzmann transport (6 atoms, 2 bands, 539 irreducible k-points): 20 s on 4 vCPUs (Intel Xeon).", "Together these used 13 vCPU-minutes."]}}